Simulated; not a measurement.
{"formula": "Bi8Se9", "space_group": "R-3m", "property": "dilute substitutional solute", "of": {"solute": "F", "on_the_site_of": "Se"}, "method": {"name": "r²SCAN+rVV10 supercell, relaxed in a fixed cell and corrected for its strain", "program": "dft", "known_error": "In pure non-magnetic metals, plain r²SCAN missed 22 measured heats of solution by 0.13 eV on average and up to 0.5, 32 changes of volume by 0.6 Å³ and up to 3.8, with transition metals' the worst, and 18 bindings with a vacancy by 0.07 eV and up to 0.2, and all three heats at saturation were 0.3 to 0.7 eV too high; no compound was checked."}, "notes": ["An element's sites are numbered in the order in which the structure lists them.", "The values leave out spin–orbit coupling."], "caution": "Some of these results are doubtful; see the notes after them.", "values": {"replaces": "Se", "site": ["Se", "6c", 0, 0, 0.2367], "heat_of_solution_from_its_element_eV": -2.31, "chemical_potential_of_the_replaced_atom_for_that_heat_from_its_element_eV": -0.73, "heat_of_solution_at_saturation_eV": 1.25, "change_of_volume_Å3_per_solute_atom": -12.5}, "structure": {"cell": {"a": 4.19, "c": 99.802}, "sites": [["Bi", "6c", 0, 0, 0.1154], ["Bi", "6c", 0, 0, 0.1755], ["Bi", "6c", 0, 0, 0.3525], ["Bi", "6c", 0, 0, 0.4106], ["Se", "3a", 0, 0, 0], ["Se", "6c", 0, 0, 0.0621], ["Se", "6c", 0, 0, 0.2367], ["Se", "6c", 0, 0, 0.2989], ["Se", "6c", 0, 0, 0.4643]], "relaxed_in": "r²SCAN+rVV10", "starting_structure": "a calculated one from the Materials Project"}, "ground_state": {"method": "r²SCAN+rVV10", "program": "dft", "energy_above_hull_meV_per_atom": 4, "magnetic_order": "none"}, "notes_on_the_results": {"notes": ["One atom of F took the place of one of Se in a supercell of 136 atoms that repeats every 11.1 Å, and the atoms were relaxed in the fixed cell. Each of five unlike sites was calculated.", "Its heat of solution on Se3 is −2.31 eV, counted from F₂ molecules, so dissolving it gives off heat. That is for the growth of the host that favours the solute most, with a chemical potential, counted from the element at 0 K, of −0.73 eV for Se, in equilibrium with elemental Bi and solid Bi₂Se₃ from the Materials Project. The heat would be −2.27 eV on Se4, −2.23 eV on Se1, −2.22 eV on Se5 and −2.22 eV on Se2. At saturation the heat on Se3 is 1.25 eV, with chemical potentials, counted from the elements at 0 K, of −3.56 eV for F and −0.73 eV for Se, in equilibrium with elemental Bi, solid Bi₂Se₃ from the Materials Project and solid BiF₃ from the Materials Project. The higher the heat at saturation, the less dissolves there. The other elements' sites weren't calculated, and may be cheaper.", "With the F on Se3, relaxing moves the nearest atoms: 6 Bi by 0.02 to 0.23 Å inwards. The F ends 1.02 Å off the site, and as nearest neighbours has 3 Bi at 2.52 Å. By the cell's stress and the host's bulk modulus, each atom of F would shrink the crystal by 12.5 Å³, or 42% of a mean atom's volume. The solute is set against the supercell relaxed without it, which lies 0.03 eV above the undistorted crystal. This state has no moments, and no run started with one on the solute.", "On Se4 the F would change the volume by +3.0 Å³, ends 0.83 Å off the site, and has 3 Bi at 2.48 to 2.58 Å. On Se1 it would change the volume by −3.6 Å³, ends 0.85 Å off the site, and has 3 Bi at 2.56 to 2.58 Å. On Se5 it would change the volume by +1.4 Å³, ends 0.81 Å off the site, and has 3 Bi at 2.46 to 2.58 Å. On Se2 it would change the volume by +0.9 Å³, ends 0.83 Å off the site, and has 3 Bi at 2.47 to 2.56 Å.", "No site between the atoms was calculated. Each cell was relaxed again after the F had been pushed 0.3 Å off its place, so that no symmetry could hold it. That lowered the cell's energy by 0.04 eV for the lone F on Se1, and the results above are for that form. A lower form may still have been missed. Zero-point motion and the entropy of vibrations are left out.", "Only the neutral solute was calculated. The host's bands only touch or overlap slightly, so the real crystal may have a gap, and a charged solute may then cost less.", "The remaining notes are on the crystal's structure and ground state.", "The ground state's bands, in r²SCAN+rVV10, touch or overlap only slightly, and that functional can close a real gap.", "Spin–orbit coupling takes the ground state's density of states at the Fermi level from 0.04 to 0.09 per eV per atom."]}, "run_times": {"this_property": ["Choice of a supercell: 2 s on 16 vCPUs (AMD EPYC).", "r²SCAN+rVV10 single point (17 atoms, 96 k-points): 29 s on 16 vCPUs (AMD EPYC).", "r²SCAN+rVV10 single point, 20 runs: from 28 s (17 atoms, 96 k-points) to 8.5 min (136 atoms, 12 k-points, spin-polarised) on 16 vCPUs (AMD EPYC), summing to 88 min.", "r²SCAN+rVV10 relaxation in a fixed cell, 17 runs (136 atoms, 4 k-points): from 2.1 min (6 steps) to 13 min (spin-polarised, 8 steps) on 16 vCPUs (AMD EPYC), summing to 95 min.", "Together these used 49 vCPU-hours.", "Its runs, timed or not, include those on the perfect crystal, but not any shared ones behind its elements' energies and its competing phases."]}}